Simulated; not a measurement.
{"formula": "La2ZnMnO6", "space_group": "R-3", "property": "magnetic ground state among collinear orders", "method": {"name": "r²SCAN+U (U = 1.7 eV on Mn)", "program": "dft", "known_error": "On oxides and halides with a U in our tests, it told rightly whether a magnet has a net moment or is an antiferromagnet in 158 of 184, missed measured ordered moments by 0.3 μB on average, and gave an order to 10 of 11 that really have none. Its competing phases and elements may have used any of our builds. Put on one zero, their energies agreed within 0.13 meV per atom in nine of ten, but about one magnetic run in fifty ended in another state."}, "notes": ["The moments are spins alone, and a site's is that within a sphere whose radius is about 0.4 of its atom's shortest bond.", "In our tests on oxides, the gap in r²SCAN with a U missed measured ones by 0.5 eV on average, and was about as often too wide as too narrow."], "caution": "Some of these results are doubtful; see the notes after them.", "values": {"magnetic_order": "antiferromagnetic", "kind_of_order_is_decided_in_this_method": true, "net_moment_μB_per_formula_unit": 0.0, "site_moments_μB": {"Mn": [2.61, -2.61]}, "list_of_orders": [{"order": "the ground state's order (spins opposed in all of the Mn–Mn pairs at 5.46 Å)", "energy_meV_per_magnetic_atom": -2.8}, {"order": "spins opposed in 1/3 of the Mn–Mn pairs at 5.46 Å", "energy_meV_per_magnetic_atom": -2.0}, {"order": "spins opposed in 2/3 of the Mn–Mn pairs at 5.46 Å", "energy_meV_per_magnetic_atom": -2.0}, {"order": "parallel spins", "energy_meV_per_magnetic_atom": 0}]}, "structure": {"cell": {"a": 5.551, "c": 13.277}, "sites": [["La", "6c", 0, 0, 0.2505], ["Zn", "3a", 0, 0, 0], ["Mn", "3b", 0, 0, 0.5], ["O", "18f", 0.016, 0.4437, 0.2479]], "relaxed_in": "r²SCAN+U (U = 1.7 eV on Mn)", "starting_structure": "a calculated one from the Materials Project"}, "ground_state": {"method": "r²SCAN+U", "program": "dft", "energy_above_hull_meV_per_atom": 0}, "notes_on_the_results": {"notes": ["By their coarse meshes of k-points, the list's energies can be several meV off.", "Spins are opposed in all of the Mn–Mn pairs at 5.46 Å and in none at 5.55 Å. The spins form alternating (001) layers, 4.4 Å apart.", "This is the lowest state found from five collinear starts. The list's distances and energies, per Mn, are from rougher runs with fewer k-points, on the structure relaxed from parallel spins. With the full k-points, and relaxed only where that promised a gain, this state lies 2.8 meV per Mn below parallel spins. Relaxing this order promised next to no gain, so its structure is the one to which the parallel start relaxed. The list leaves out the state without moments, which lies at +3365."]}}